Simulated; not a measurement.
{"material": "amorphous Si₂₅Ge₂₂Te₅₃", "nominal_atomic_percent": {"Ge": 22.0, "Si": 25.0, "Te": 53.0}, "how_its_cells_were_made": "A learned potential (a NEP) cooled 6 melts of about 100 atoms (starting temperature 1200 K) at 0.7 K/ps, under 0.3 GPa, and another, PET-MAD, annealed them. VASP, in r²SCAN+rVV10 without spin, then relaxed each glass's atoms and volume at 0 K. The melts were cooled under a load, which was chosen to bring six trial glasses near their measured densities. So fast a quench leaves more disorder than a real glass has, and the composition may really crystallise or unmix.", "cell": "Number 4 of 6. One cell's values scatter about the glass's.", "atoms_in_the_cell": {"Ge": 22, "Si": 25, "Te": 53}, "structure": {"method": "A learned potential's quench, last relaxed in r²SCAN+rVV10 by our DFT code.", "cubic_cell_side_angstrom": 14.779, "positions_angstrom": {"Ge": [[9.84, 13.34, 8.33], [12.05, 13.83, 11.99], [9.66, 0.24, 6.41], [10.11, 3.77, 2.81], [7.45, 14.29, 1.97], [8.82, 9.13, 7.85], [5.07, 4.5, 8.07], [8.19, 12.1, 13.38], [8.56, 1.41, 11.33], [1.79, 7.96, 10.72], [10.12, 7.83, 6.17], [0.57, 5.31, 13.71], [2.45, 6.43, 1.56], [7.44, 10.82, 6.58], [11.14, 2.53, 14.31], [7.63, 4.56, 8.16], [8.9, 9.8, 14.3], [10.11, 3.58, 5.31], [8.72, 9.6, 2.9], [2.69, 0.3, 9.89], [0.02, 5.36, 8.53], [2.28, 6.06, 5.65]], "Si": [[11.23, 4.97, 14.38], [1.66, 0.03, 4.0], [14.46, 8.86, 10.0], [0.49, 10.99, 12.98], [4.95, 8.28, 8.34], [1.75, 2.52, 10.54], [1.91, 7.29, 13.03], [1.28, 10.38, 2.27], [8.18, 3.66, 10.45], [1.61, 12.35, 11.4], [7.47, 1.63, 0.59], [2.94, 3.89, 4.86], [9.57, 5.7, 12.84], [5.31, 14.6, 13.08], [9.11, 1.44, 13.67], [5.19, 13.6, 5.06], [2.17, 6.1, 9.31], [0.68, 12.61, 1.88], [8.06, 11.44, 4.36], [3.68, 6.43, 7.59], [6.71, 14.66, 11.19], [12.33, 10.77, 7.49], [2.62, 7.46, 3.8], [1.36, 9.22, 14.22], [3.77, 9.27, 10.2]], "Te": [[9.6, 13.46, 4.15], [13.0, 6.19, 13.04], [14.53, 2.84, 9.03], [14.66, 13.8, 10.37], [11.37, 5.88, 1.93], [11.47, 1.73, 2.0], [5.13, 9.64, 6.22], [6.54, 13.24, 7.25], [10.71, 10.24, 1.35], [10.67, 0.54, 10.01], [10.71, 10.11, 9.36], [13.22, 10.01, 11.89], [0.54, 4.6, 1.41], [2.84, 13.73, 5.99], [10.56, 4.54, 10.81], [14.52, 5.86, 6.0], [14.47, 8.7, 1.25], [14.11, 12.66, 14.5], [1.8, 9.72, 4.61], [11.7, 9.68, 5.28], [7.95, 2.41, 6.28], [5.37, 1.12, 9.54], [5.97, 12.78, 14.69], [2.78, 14.38, 12.57], [12.91, 6.96, 9.44], [5.14, 9.42, 12.32], [0.91, 2.44, 4.35], [5.69, 0.78, 3.58], [11.06, 5.48, 6.86], [7.0, 8.88, 1.04], [5.16, 7.0, 4.01], [3.22, 11.63, 9.53], [14.16, 13.7, 3.73], [8.63, 7.32, 4.16], [4.38, 6.94, 13.33], [12.38, 13.27, 7.38], [7.79, 3.95, 1.62], [4.25, 4.61, 2.7], [7.23, 7.58, 9.3], [7.47, 12.23, 10.87], [13.01, 1.36, 12.97], [2.77, 14.04, 1.85], [11.81, 1.69, 5.79], [1.51, 2.97, 13.03], [9.65, 8.24, 12.33], [3.64, 4.3, 10.41], [10.03, 13.83, 14.17], [3.28, 10.18, 0.75], [4.18, 2.57, 6.57], [7.26, 4.74, 12.59], [5.66, 11.64, 3.49], [0.01, 10.33, 7.99], [5.18, 2.03, 14.28]]}}, "density": {"method": "The volume that VASP's r²SCAN+rVV10 gave after the learned potential's quench.", "known_error": "It was about 4% under the measured density in 32 chalcogenide glasses and films.", "g_per_cm3": 4.66}, "thermal_conductivity": {"method": "Calculated by the harmonic theory of Allen and Feldman, in r²SCAN+rVV10 without spin, by our plane-wave PAW DFT code. That relaxed the cell's atoms again at its volume, to 0.003 eV/Å, and found its force constants by perturbation theory, at 300 eV and Γ. They were interpolated to 4×4×4 wavevectors, with the long-ranged forces of the Born charges. A mode's diffusivity sums its couplings to the others by the heat flux, and we gave that sum's delta function a Gaussian's standard deviation of 0.37 meV, which is four spacings of the lower half of the modes. The modes have Bose–Einstein statistics, and the structure is frozen at every temperature. Anharmonicity, the long free paths of sound waves, any electrons' heat and a film's interfaces are left out.", "known_error": "It usually reads low, and it failed its check on changes. For about 35 chalcogenide glasses and films at room temperature, it gave a median of about 0.75 of the measured value, and 0.6 to 1.15 for eight in ten. Most bulk selenides read about 0.7, as did Ge₂Sb₂Te₅, the best-measured film, while one laboratory's films and two Te-rich glasses mostly read high. It followed the changes among bulk Ge–Ga–Se glasses, but among like tellurides it did worse than assuming none. Other temperatures are unchecked, and many such glasses soften or crystallise below 600 K.", "at_300_k_w_per_m_k": 0.136, "along_x_y_and_z_at_300_k_w_per_m_k": [0.116, 0.15, 0.144], "by_temperature_w_per_m_k": {"100 K": 0.125, "150 K": 0.131, "200 K": 0.134, "250 K": 0.135, "300 K": 0.136, "400 K": 0.137, "500 K": 0.138, "600 K": 0.138}}, "dielectric_response": {"method": "Perturbation theory in r²SCAN+rVV10 by our DFT code, on one shifted k-point, with the ions' part from the harmonic modes at Γ. One soft mode can dominate that part in a cell.", "known_error": "These weren't checked against measurements, and defect levels in a quenched cell's gap can inflate them. In 99 chalcogenide cells the electronic constant was a median 6% above that of a method in VASP, and the static one 9%. In this cell, the program warned that the k-points may be too few for this response.", "electronic_dielectric_constant": 11.5, "static_dielectric_constant": 16.6, "mean_born_charges_e": {"Ge": 1.45, "Si": 1.26, "Te": -1.2}}, "run_times": ["r²SCAN+rVV10 relaxation, perturbation theory with a field and Allen–Feldman sums in our DFT code (100 atoms): 1,093 s on 16 vCPUs (AMD EPYC)."]}